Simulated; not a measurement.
{"formula": "Ag4(SO4)Te", "space_group": "P2_13", "property": "band gap", "method": {"name": "HSE06, without phonons or spin–orbit coupling, but for the values that name the coupling", "program": "dft", "known_error": "In our tests on 80 compounds of Cu or Ag, HSE06 missed the measured gap by 0.35 eV on average, and was usually too narrow."}, "notes": ["HSE06's band edges were sought on its k-mesh, at points where the ground state's bands lie at or near their edges, and where its own levels pointed to a narrower gap. So a place that symmetry doesn't fix is usually taken from those bands, and is only rough.", "The change that spin–orbit coupling makes to the gap is from HSE06 made self-consistent with it.", "Coordinates of k are in the reciprocal axes of the conventional cell."], "caution": "The crystal's structure or ground state is in some doubt; see the notes after the results.", "structure": {"cell": {"a": 8.741}, "sites": [["Ag", "4a", -0.0093, -0.0093, -0.0093], ["Ag", "12b", 0.0256, 0.0976, 0.2919], ["Te", "4a", 0.6791, 0.6791, 0.6791], ["S", "4a", 0.3737, 0.3737, 0.3737], ["O", "4a", 0.2769, 0.2769, 0.2769], ["O", "12b", 0.0395, 0.5127, 0.7799]], "relaxed_in": "r²SCAN", "starting_structure": "a calculated one from the Materials Project"}, "values": {"band_gap_eV": 1.82, "gap_type": "indirect", "valence_top_at": "near k = (0.4, 0, 0.12)", "conduction_bottom_at": "Γ", "least_direct_gap_eV": 1.89, "least_direct_gap_at": "Γ", "band_gap_with_spin_orbit_eV": 1.73, "least_direct_gap_with_spin_orbit_eV": 1.81}, "ground_state": {"method": "r²SCAN", "program": "dft", "energy_above_hull_meV_per_atom": 0, "band_gap_eV": 1.26, "band_gap_with_spin_orbit_eV": 1.21, "magnetic_order": "none"}, "notes_on_the_results": {"notes": ["At their nearest, the two edges' k-points lie 0.30 Å⁻¹ apart.", "The remaining notes are on the crystal's structure and ground state.", "The crystal's relaxation moved far from the starting structure."]}, "run_times": {"this_property": ["HSE06 single point with band energies, 2 runs (40 atoms): 42 s (2×2×2 k-mesh, bands at 2 k-points) and 77 s (3×3×3 k-mesh, bands at 1 k-point) on 32 vCPUs (AMD EPYC).", "HSE06+SOC single point with band energies (40 atoms, 2×2×2 k-mesh, bands at 2 k-points): 6.6 min on 32 vCPUs (AMD EPYC).", "Together these used 4.6 vCPU-hours."]}}